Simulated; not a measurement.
{"series": "Ions by the loss of Me from RhMe(CO)ₙ, in the gas", "what_changes": "the number of CO ligands, n", "about": "These values are gathered from the members' own records, and the series may have further members that aren't given here. A pair of members is compared in the methods that have both. The methods disagree on it if two put it in opposite orders, each by more than any stated margin, and it's otherwise too close to tell if one is within that margin. Signs are counted likewise. A percentage is null where the mean size is within the margin. Agreement between methods doesn't show that they're right.", "quantities": [{"quantity": "the threshold at 0 K of dissociative attachment, with the electron on what is lost, in eV", "methods_and_checks": ["A threshold is the least energy that an electron has to bring for the parts at rest, with no barrier or resonance calculated, and a negative one means that the step gives out energy. Single points in PySCF, in a triple-zeta basis with diffuse functions (quadruple zeta for CCSD(T)), on ωB97X-D3(BJ) structures, with a shared spin–orbit shift and, unless the value is vertical, zero-point energy. A member may never have been made. Each ion has the lowest form that any start reached. Other isomers weren't searched for, and may lie lower. Thresholds of attachment aren't checked against measurements."], "members": [{"member": "e⁻ + RhMe → Rh + CH3⁻", "note": "The singlet of RhMe lies too close to its triplet to be sure of its spin. The doublet of Rh lies too close to its quartet to be sure of its spin. Its own record has more doubts.", "ωB97M-V": 2.39, "PBE0-D3(BJ)": 2.4, "r²SCAN-D4": 2.45, "B2GP-PLYP-D3(BJ)": 2.37, "CCSD(T)": 2.31}, {"member": "e⁻ + RhMe(CO) → Rh(CO) + CH3⁻", "ωB97M-V": 2.07, "PBE0-D3(BJ)": 2.34, "r²SCAN-D4": 2.5, "B2GP-PLYP-D3(BJ)": 2.39, "CCSD(T)": 2.35}, {"member": "e⁻ + RhMe(CO)2 → Rh(CO)2 + CH3⁻", "ωB97M-V": 2.23, "PBE0-D3(BJ)": 2.29, "r²SCAN-D4": 2.32, "B2GP-PLYP-D3(BJ)": 2.33, "CCSD(T)": 2.3}, {"member": "e⁻ + RhMe(CO)3 → Rh(CO)3 + CH3⁻", "ωB97M-V": 2.36, "PBE0-D3(BJ)": 2.38, "r²SCAN-D4": 2.34, "B2GP-PLYP-D3(BJ)": 2.45, "CCSD(T)": 2.43}, {"member": "e⁻ + RhMe(CO)4 → Rh(CO)4 + CH3⁻", "ωB97M-V": 1.99, "PBE0-D3(BJ)": 1.98, "r²SCAN-D4": 1.96, "B2GP-PLYP-D3(BJ)": 2.14}], "agreement": {"margin": 0.05, "all methods": {"on_each_member's_sign": {"agree": 5, "disagree": 0}, "on_each_pair's_order": {"agree": 4, "disagree": 3, "too_close_to_tell": 3}}, "PBE0-D3(BJ) against ωB97M-V": {"on_each_member's_sign": {"agree": 5, "disagree": 0}, "on_each_pair's_order": {"agree": 7, "disagree": 0, "too_close_to_tell": 3}, "mean_difference": 0.07, "mean_absolute_difference_as_percent_of_the_mean_size": 3.4, "mean_absolute_difference_in_changes_between_members_as_percent_of_their_mean_size": 56.0}, "r²SCAN-D4 against ωB97M-V": {"on_each_member's_sign": {"agree": 5, "disagree": 0}, "on_each_pair's_order": {"agree": 5, "disagree": 2, "too_close_to_tell": 3}, "mean_difference": 0.106, "mean_absolute_difference_as_percent_of_the_mean_size": 5.7, "mean_absolute_difference_in_changes_between_members_as_percent_of_their_mean_size": 94.5}, "B2GP-PLYP-D3(BJ) against ωB97M-V": {"on_each_member's_sign": {"agree": 5, "disagree": 0}, "on_each_pair's_order": {"agree": 6, "disagree": 1, "too_close_to_tell": 3}, "mean_difference": 0.128, "mean_absolute_difference_as_percent_of_the_mean_size": 6.2, "mean_absolute_difference_in_changes_between_members_as_percent_of_their_mean_size": 67.9}, "CCSD(T) against ωB97M-V": {"on_each_member's_sign": {"agree": 4, "disagree": 0}, "on_each_pair's_order": {"agree": 2, "disagree": 0, "too_close_to_tell": 4}, "mean_difference": 0.085, "mean_absolute_difference_as_percent_of_the_mean_size": 5.5, "mean_absolute_difference_in_changes_between_members_as_percent_of_their_mean_size": 99.1}}}, {"quantity": "the threshold at 0 K of dissociative ionisation, in eV", "methods_and_checks": ["A threshold is the least energy that an electron has to bring for the parts at rest, with no barrier or resonance calculated, and a negative one means that the step gives out energy. Single points in PySCF, in a triple-zeta basis with diffuse functions (quadruple zeta for CCSD(T)), on ωB97X-D3(BJ) structures, with a shared spin–orbit shift and, unless the value is vertical, zero-point energy. A member may never have been made. Each ion has the lowest form that any start reached. Other isomers weren't searched for, and may lie lower. The check that follows covers only the members that are marked as within it. On 16 measured thresholds of dissociative ionisation (of halomethanes, three hydrides and three carbonyls), ωB97M-V is off by a mean of 0.25 eV (2.1%), which passes the limit of 3% that was set beforehand, as do its trends."], "members": [{"member": "e⁻ + RhMe → Rh⁺ + CH3 + 2 e⁻", "note": "The singlet of RhMe lies too close to its triplet to be sure of its spin. One determinant may give only part of the spin–orbit lowering of the free Rh⁺, so thresholds that produce it may be too high.", "ωB97M-V": 9.55, "PBE0-D3(BJ)": 9.86, "r²SCAN-D4": 10.02, "B2GP-PLYP-D3(BJ)": 9.72, "CCSD(T)": 9.8}, {"member": "e⁻ + RhMe(CO) → Rh(CO)⁺ + CH3 + 2 e⁻", "note": "ωB97M-V is 0.46 eV from CCSD(T) for this value, so the main value is unsure. CCSD(T) is unsure, since its triples move it by 0.76 eV for this value.", "ωB97M-V": 9.81, "PBE0-D3(BJ)": 10.07, "r²SCAN-D4": 10.31, "B2GP-PLYP-D3(BJ)": 10.32, "CCSD(T)": 10.26}, {"member": "e⁻ + RhMe(CO)2 → Rh(CO)2⁺ + CH3 + 2 e⁻", "note": "The methods disagree on the spin of Rh(CO)2⁺: the triplet is lower in ωB97M-V, by up to 0.08 eV. The relaxed Rh(CO)2⁺ is taken as the singlet in every method.", "ωB97M-V": 9.94, "PBE0-D3(BJ)": 10.07, "r²SCAN-D4": 10.2, "B2GP-PLYP-D3(BJ)": 10.26, "CCSD(T)": 10.14}, {"member": "e⁻ + RhMe(CO)3 → Rh(CO)3⁺ + CH3 + 2 e⁻", "ωB97M-V": 9.69, "PBE0-D3(BJ)": 9.83, "r²SCAN-D4": 9.93, "B2GP-PLYP-D3(BJ)": 10.02, "CCSD(T)": 9.89}, {"member": "e⁻ + RhMe(CO)4 → Rh(CO)4⁺ + CH3 + 2 e⁻", "ωB97M-V": 8.45, "PBE0-D3(BJ)": 8.61, "r²SCAN-D4": 8.81, "B2GP-PLYP-D3(BJ)": 8.85}], "agreement": {"margin": 0.05, "all methods": {"on_each_member's_sign": {"agree": 5, "disagree": 0}, "on_each_pair's_order": {"agree": 8, "disagree": 2}}, "PBE0-D3(BJ) against ωB97M-V": {"on_each_member's_sign": {"agree": 5, "disagree": 0}, "on_each_pair's_order": {"agree": 8, "disagree": 0, "too_close_to_tell": 2}, "mean_difference": 0.2, "mean_absolute_difference_as_percent_of_the_mean_size": 2.1, "mean_absolute_difference_in_changes_between_members_as_percent_of_their_mean_size": 14.8}, "r²SCAN-D4 against ωB97M-V": {"on_each_member's_sign": {"agree": 5, "disagree": 0}, "on_each_pair's_order": {"agree": 8, "disagree": 2}, "mean_difference": 0.366, "mean_absolute_difference_as_percent_of_the_mean_size": 3.9, "mean_absolute_difference_in_changes_between_members_as_percent_of_their_mean_size": 22.5}, "B2GP-PLYP-D3(BJ) against ωB97M-V": {"on_each_member's_sign": {"agree": 5, "disagree": 0}, "on_each_pair's_order": {"agree": 9, "disagree": 1}, "mean_difference": 0.346, "mean_absolute_difference_as_percent_of_the_mean_size": 3.6, "mean_absolute_difference_in_changes_between_members_as_percent_of_their_mean_size": 23.5}, "CCSD(T) against ωB97M-V": {"on_each_member's_sign": {"agree": 4, "disagree": 0}, "on_each_pair's_order": {"agree": 5, "disagree": 1}, "mean_difference": 0.275, "mean_absolute_difference_as_percent_of_the_mean_size": 2.8, "mean_absolute_difference_in_changes_between_members_as_percent_of_their_mean_size": 62.0}}}, {"quantity": "the threshold at 0 K of dissociative attachment, with the electron on what remains, in eV", "methods_and_checks": ["A threshold is the least energy that an electron has to bring for the parts at rest, with no barrier or resonance calculated, and a negative one means that the step gives out energy. Single points in PySCF, in a triple-zeta basis with diffuse functions (quadruple zeta for CCSD(T)), on ωB97X-D3(BJ) structures, with a shared spin–orbit shift and, unless the value is vertical, zero-point energy. A member may never have been made. Each ion has the lowest form that any start reached. Other isomers weren't searched for, and may lie lower. Thresholds of attachment aren't checked against measurements."], "members": [{"member": "e⁻ + RhMe → Rh⁻ + CH3", "note": "The singlet of RhMe lies too close to its triplet to be sure of its spin. One determinant may give only part of the spin–orbit lowering of the free Rh⁻, so thresholds that produce it may be too high.", "ωB97M-V": 1.44, "PBE0-D3(BJ)": 1.42, "r²SCAN-D4": 1.31, "B2GP-PLYP-D3(BJ)": 1.35, "CCSD(T)": 1.23}, {"member": "e⁻ + RhMe(CO) → Rh(CO)⁻ + CH3", "ωB97M-V": 1.27, "PBE0-D3(BJ)": 1.1, "r²SCAN-D4": 0.96, "B2GP-PLYP-D3(BJ)": 0.76, "CCSD(T)": 0.94}, {"member": "e⁻ + RhMe(CO)2 → Rh(CO)2⁻ + CH3", "ωB97M-V": 0.46, "PBE0-D3(BJ)": 0.2, "r²SCAN-D4": -0.03, "B2GP-PLYP-D3(BJ)": -0.25, "CCSD(T)": 0.13}, {"member": "e⁻ + RhMe(CO)3 → Rh(CO)3⁻ + CH3", "ωB97M-V": 0.26, "PBE0-D3(BJ)": 0.0, "r²SCAN-D4": -0.32, "B2GP-PLYP-D3(BJ)": -0.3, "CCSD(T)": 0.1}, {"member": "e⁻ + RhMe(CO)4 → Rh(CO)4⁻ + CH3", "ωB97M-V": -0.52, "PBE0-D3(BJ)": -0.79, "r²SCAN-D4": -1.08, "B2GP-PLYP-D3(BJ)": -1.1}], "agreement": {"margin": 0.05, "all methods": {"on_each_member's_sign": {"agree": 3, "disagree": 2}, "on_each_pair's_order": {"agree": 9, "disagree": 0, "too_close_to_tell": 1}}, "PBE0-D3(BJ) against ωB97M-V": {"on_each_member's_sign": {"agree": 4, "disagree": 0, "too_close_to_tell": 1}, "on_each_pair's_order": {"agree": 10, "disagree": 0}, "mean_difference": -0.196, "mean_absolute_difference_as_percent_of_the_mean_size": 24.8, "mean_absolute_difference_in_changes_between_members_as_percent_of_their_mean_size": 12.0}, "r²SCAN-D4 against ωB97M-V": {"on_each_member's_sign": {"agree": 3, "disagree": 1, "too_close_to_tell": 1}, "on_each_pair's_order": {"agree": 10, "disagree": 0}, "mean_difference": -0.414, "mean_absolute_difference_as_percent_of_the_mean_size": 52.4, "mean_absolute_difference_in_changes_between_members_as_percent_of_their_mean_size": 23.3}, "B2GP-PLYP-D3(BJ) against ωB97M-V": {"on_each_member's_sign": {"agree": 3, "disagree": 2}, "on_each_pair's_order": {"agree": 9, "disagree": 0, "too_close_to_tell": 1}, "mean_difference": -0.49, "mean_absolute_difference_as_percent_of_the_mean_size": 62.0, "mean_absolute_difference_in_changes_between_members_as_percent_of_their_mean_size": 26.6}, "CCSD(T) against ωB97M-V": {"on_each_member's_sign": {"agree": 4, "disagree": 0}, "on_each_pair's_order": {"agree": 5, "disagree": 0, "too_close_to_tell": 1}, "mean_difference": -0.258, "mean_absolute_difference_as_percent_of_the_mean_size": 30.0, "mean_absolute_difference_in_changes_between_members_as_percent_of_their_mean_size": 14.5}}}]}